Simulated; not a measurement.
{"reaction": "[WO₂(OH)₂(H₂O)₂] + C₄H₆O₆ ⇌ [WO(C₄H₄O₆)(OH)₂(H₂O)] + 2 H₂O", "what": "Exchange of hydroxide, oxide or water for C₄H₆O₆, to give W(VI) with 1 × L-tartrate, at a net charge of 0", "ligand": {"name": "L-tartrate", "as_a_neutral_molecule": "C₄H₆O₆", "SMILES_without_its_movable_protons,_and_with_its_donors_numbered": "[O-:2]C(=[O:3])[C@H]([O-:1])[C@@H]([O-:6])C([O-:4])=[O:5]"}, "about": "An equilibrium in water at 25 °C and infinite dilution, of the sort that decides what wet etches, cleans and polishes dissolve and keep in solution. A complex here has one central atom, and is given in its lowest form found, with whatever number of bound waters that has. Ions and ligands are crossed to fill series, so many of these species would really precipitate, polymerise or react further, or form too slowly to be seen, and none of that is considered.", "series": ["Exchange of hydroxide, oxide or water for C₄H₆O₆, to give M(VI) with 1 × L-tartrate, at a net charge of 0", "Exchange of hydroxide, oxide or water for L, with a charge of 0, to give W(VI) with 1 × L, at a net charge of 0", "Exchange of hydroxide, oxide or water for C₄H₆O₆, to give W(VI) with n × L-tartrate, at a net charge of 0", "Exchange of hydroxide, oxide or water for C₄H₆O₆, to give W(VI) with 1 × L-tartrate, at a net charge of q"], "method": {"solvent": "There are two models of the water, both inside a continuum. The fuller one gives each solute 12 explicit outer waters, beyond any that are bound to its centre. The other has no outer waters. The continuum has no hydrogen bonds, and hydrates small or highly charged ions too weakly, so without outer waters a reaction that neutralises charge is often too favourable by many powers of ten.", "structures": "The learned potential OrbMol-v2, with a cheap continuum and corrections from DFT, searched the number of bound waters, the donors, the protons' places, the shape and the conformation. The lowest forms were then relaxed in B3LYP-D4 by PySCF, in C-PCM water with SMD's radii, with def2-SVP on H to F, def2-TZVP on heavier atoms (less the main groups' f functions), and diffuse functions on N, chalcogens and halogens. They were ranked by their free energy in ωB97M-V, the main method, less 8 kJ/mol for each bound water, which is our estimate of its gain from outer waters. The lowest was given outer waters, as were any close second and any likely form with one or two more bound waters, which may last only among outer ones. The lowest of those was then taken, by that method and the potential's vibrations, or by DFT's own where those were in doubt. It's used in every method. The model with no outer waters uses the form from which that cluster was begun, which needn't be its own lowest. Except under its clusters, a species is described below as it is with no outer waters.", "outer_waters": "The learned potential searched about 250 arrangements of the outer waters on that form, and B3LYP-D4 relaxed the whole of the likeliest cluster in which the solute keeps its protons and ligands. Its vibrations are from one-sided differences of DFT's forces, less the potential's estimate of their anharmonic error. A solute X has the chemical potential of X(H₂O)₁₂, less that of (H₂O)₁₂ at a twelfth of the liquid's concentration. One minimum so stands for the liquid's many arrangements. Bound waters may come off as it relaxes, which leaves more than 12 outer ones, and those further ones are subtracted at water's own chemical potential. The solute's conformation isn't searched again among the waters, so it may keep an inner hydrogen bond that they would really open. A free ligand, or an ion with only water's ligands, usually has the mean of two or three independent searches. Any CCSD(T) value with outer waters is ωB97M-V's, plus what CCSD(T) changes in the reaction without them, in which each proton is for this counted as H₃O⁺ less H₂O. There is none if a species has another form among the waters.", "free_energies": "All methods share the terms for nuclear motion: a rigid rotor with B3LYP-D4's unscaled harmonic vibrations, from differences of its forces, with Grimme's free-rotor entropy for modes under about 100 cm⁻¹. Small imaginary wavenumbers, which waters' nearly free turns often give, count as real. The terms include the spin's multiplicity and the symmetry number, which for a complex and its clusters is that of its donors on the nearest ideal polyhedron, halved if it's chiral and its ligand isn't. A linear complex has the whole molecule's, if that is larger. Other forms, conformers and orbital degeneracy aren't counted. Solutes are at 1 mol/L, and water is the pure liquid.", "stand_ins": "So it searched again, with a closed-shell element standing in for the centre, for the outer waters of [WO₂(OH)₂(H₂O)₂], and for the outer waters of [WO(C₄H₄O₆)(OH)₂(H₂O)]. DFT relaxed both results with the real element, and the second was taken if it was clearly lower or a new form.", "energies": "Final energies are single points by PySCF, in the def2-TZVPD basis with density fitting, in SMD's continuum of water at 25 °C, with SMD18's radii for Br and I and at least 2 Å for each metal. Elements past Kr have def2's scalar-relativistic core potentials, and there is no other relativity, no spin–orbit coupling and no counterpoise correction. The second continuum is C-PCM, with 1.2 times the van der Waals radii (1.32 Å for H, and at least 2.4 Å for metals) and no surface tensions. The values in a vacuum are on the same structures. There most ions with two or more negative charges don't bind their last electrons, which only the basis holds in. CCSD(T) is a composite estimate of its basis limit in a vacuum, with ωB97M-V's solvation energy added: Hartree–Fock in quadruple zeta, MP2's correlation extrapolated from triple and quadruple zeta (both by PySCF), and Psi4's DLPNO-CCSD(T) less its local MP2 in triple zeta, with its normal cut-offs, but for a tight one on pairs and looser ones on triples. The bases are jun-cc-pV(n+d)Z for H, B to F and Al to Cl, cc-pwCVnZ for the d block, and aug-cc-pwCVnZ less its highest diffuse shell for the heavier p block, with core potentials from Cu on. The d block's outer cores and the heavier p block's d shells are correlated, and other cores are frozen. On 14 small reactions of ours, the local approximation was 0.014 eV (0.6% of their mean size) from canonical CCSD(T) on average, and at most 0.04 eV (3%), and bound every complex a little too weakly. The local approximation can err more for a metal's oxo ions than for other species. On seven such reactions it was within 0.04 eV of canonical CCSD(T) for four, and off by 1.0, 2.2 and 2.3 powers of ten for the rest, the last being for HMnO₄'s pKa with no outer waters, which it puts at −2.0 against the canonical −4.3 (about 50% off).", "water": "With outer waters, a water molecule's chemical potential is the step from (H₂O)₁₂ to (H₂O)₁₃, by the means of about 16 searches of each. Without them, it's that of one molecule in the continuum, at 55.34 mol/L.", "properties": "Charges, spins and Wiberg's bond orders are of ωB97M-V's orbitals in SMD, in intrinsic atomic orbitals that are built on the free atoms' Hartree–Fock orbitals. The frontier levels are that calculation's too, where the lowest empty one is often a diffuse state, and the dipole is about the centre of mass.", "tests": "Of 464 species that were searched again with twice the starts, 13 came out over 14 kJ/mol lower with outer waters, which is 2.5 powers of ten in a constant, and 13 as much higher. The largest fall was 25 kJ/mol. Of 925 searches of outer waters on ions that had several, 1 ended over 25 kJ/mol above their middle one, or the lower of two. Such a stray is left out, but wouldn't be noticed in a complex with a ligand, which nearly always has only one. In 189 reactions with no outer waters, ωB97M-V/def2-QZVPPD was 2.9 kJ/mol from the main method on average (4.2% of their free energies' mean size). In 189 reactions with no outer waters, ωB97M-V by Psi4 was 0.9 kJ/mol from the main method on average (1.3% of their free energies' mean size).", "runs": "The runs below include those on rival forms, whose warnings needn't apply to the forms that are used."}, "results": [{"model": "with 12 outer waters", "equation": "[WO₂(OH)₂(H₂O)₂] + C₄H₆O₆ ⇌ [WO(C₄H₄O₆)(OH)₂(H₂O)] + 2 H₂O", "known_error": "We found too few measured constants of this sort to check it. As a rough guide, this is the check of our binding constants. Against 553 binding constants that were measured, or follow from measured constants, ωB97M-V's values with 12 outer waters were 2.5 powers of ten off on average (50% of their mean size), with a mean error of +1.8.", "scatter": "Independent searches of one solute's outer waters scatter by about 6 kJ/mol, which here is a standard deviation of about 1.3 in the value.", "log₁₀ K of exchange": {"ωB97M-V": 2.8, "PBE0-D3(BJ)": 4.0, "r²SCAN-D4": 3.3}}, {"model": "with no outer waters", "equation": "[WO₂(OH)₂(H₂O)₂] + C₄H₆O₆ ⇌ [WO(C₄H₄O₆)(OH)₂(H₂O)] + 2 H₂O", "known_error": "We found too few measured constants of this sort to check it. As a rough guide, this is the check of our binding constants. Against 553 binding constants that were measured, or follow from measured constants, ωB97M-V's values with no outer waters were 9.3 powers of ten off on average (185% of their mean size), with a mean error of +9.3.", "log₁₀ K of exchange": {"ωB97M-V": 4.4, "PBE0-D3(BJ)": 5.0, "r²SCAN-D4": 5.0, "LC-ωPBE-D3(BJ)": 5.4}, "in_another_continuum": {"ωB97M-V in C-PCM": 5.1}}], "free_energy's_parts_kJ_per_mol": {"ωB97M-V energy in a vacuum": -69.5, "ωB97M-V SMD solvation": 44.4, "B3LYP-D4 nuclear motion, with spin and symmetry": -0.3, "total with no outer waters": -25.3, "ωB97M-V change to the model with outer waters": 9.2, "total with 12 outer waters": -16.1}, "species": [{"species": "[WO₂(OH)₂(H₂O)₂]", "spin": "singlet", "coordination_number": 6, "shape": "distorted octahedral", "opposite_each_other": ["H₂O and O", "H₂O and O"], "bonds_to_the_centre": [{"donor": "O", "B3LYP-D4_lengths_Å": [1.736, 1.736], "ωB97M-V_bond_orders": [1.66, 1.66]}, {"donor": "OH", "B3LYP-D4_lengths_Å": [1.942, 1.942], "ωB97M-V_bond_orders": [0.75, 0.75]}, {"donor": "H₂O", "B3LYP-D4_lengths_Å": [2.368, 2.371], "ωB97M-V_bond_orders": [0.2, 0.2]}], "ωB97M-V_charges_e": {"W": 2.06, "O, on average": -0.73, "OH, on average": -0.44, "H₂O, on average": 0.14}, "most_positive_proton": {"on": "O", "ωB97M-V_charge_e": 0.435, "B3LYP-D4_bond_length_Å": 0.972}, "ωB97M-V_levels_eV": {"highest filled": -10.735, "lowest empty": 0.649}, "ωB97M-V_dipole_D": 15.81, "ωB97M-V_SMD_solvation_energy_kJ_per_mol": -199.1, "CCSD_T1_diagnostic": 0.0209, "B3LYP-D4_zero_point_energy_kJ_per_mol": 213.3, "symmetry_number": 2, "searched": {"relaxations by the learned potential": 264, "constitutions ranked by DFT": 16, "forms that DFT began to relax": 6}, "other_forms": [{"form": "[WO₂(OH)₂(H₂O)]", "spin": "singlet", "shape": "trigonal bipyramidal", "donors": {"O": 2, "OH": 2, "H₂O": 1}, "free_energy_above_it_with_no_outer_waters_kJ_per_mol": {"ωB97M-V": 1.0, "PBE0-D3(BJ)": -3.0, "r²SCAN-D4": 3.3, "LC-ωPBE-D3(BJ)": -0.4}}, {"form": "[WO₂(OH)₂]", "spin": "singlet", "shape": "tetrahedral", "donors": {"O": 2, "OH": 2}, "free_energy_above_it_with_no_outer_waters_kJ_per_mol": {"ωB97M-V": 2.8, "PBE0-D3(BJ)": -4.5, "r²SCAN-D4": 8.2, "LC-ωPBE-D3(BJ)": -1.0}}], "its_clusters_with_outer_waters": [{"hydrogen_bonds_given_to_the_outer_waters": 6, "hydrogen_bonds_taken_from_them": 5, "ωB97M-V_charge_on_them_e": 0.2, "B3LYP-D4_bonds_to_the_centre_Å": {"O": [1.749, 1.761], "OH": [1.928, 1.93], "H₂O": [2.247, 2.318]}, "ωB97M-V_chemical_potential_less_that_with_no_outer_waters_kJ_per_mol": -12.8}, {"hydrogen_bonds_given_to_the_outer_waters": 4, "hydrogen_bonds_taken_from_them": 5, "ωB97M-V_charge_on_them_e": 0.04, "B3LYP-D4_bonds_to_the_centre_Å": {"O": [1.741, 1.744], "OH": [1.932, 1.949], "H₂O": [2.291, 2.396]}, "ωB97M-V_chemical_potential_less_that_with_no_outer_waters_kJ_per_mol": 10.9}, {"hydrogen_bonds_given_to_the_outer_waters": 6, "hydrogen_bonds_taken_from_them": 6, "ωB97M-V_charge_on_them_e": 0.17, "B3LYP-D4_bonds_to_the_centre_Å": {"O": [1.741, 1.758], "OH": [1.93, 1.941], "H₂O": [2.297, 2.316]}, "ωB97M-V_chemical_potential_less_that_with_no_outer_waters_kJ_per_mol": -12.2}]}, {"species": "C₄H₆O₆", "spin": "singlet", "the_ligands'_movable_protons_are_on": {"carboxyl O": 2, "alcohol O": 2}, "most_positive_proton": {"on": "O", "ωB97M-V_charge_e": 0.438, "B3LYP-D4_bond_length_Å": 0.977}, "ωB97M-V_most_negative_donor's_charge_e": -0.63, "ωB97M-V_levels_eV": {"highest filled": -10.452, "lowest empty": 0.773}, "ωB97M-V_dipole_D": 5.71, "ωB97M-V_SMD_solvation_energy_kJ_per_mol": -78.4, "CCSD_T1_diagnostic": 0.0147, "B3LYP-D4_zero_point_energy_kJ_per_mol": 299.2, "symmetry_number": 1, "searched": {"relaxations by the learned potential": 220, "constitutions ranked by DFT": 1, "forms that DFT began to relax": 5}, "its_clusters_with_outer_waters": [{"hydrogen_bonds_given_to_the_outer_waters": 3, "hydrogen_bonds_taken_from_them": 6, "ωB97M-V_charge_on_them_e": 0.05, "ωB97M-V_chemical_potential_less_that_with_no_outer_waters_kJ_per_mol": 4.9}, {"hydrogen_bonds_given_to_the_outer_waters": 4, "hydrogen_bonds_taken_from_them": 5, "ωB97M-V_charge_on_them_e": 0.13, "ωB97M-V_chemical_potential_less_that_with_no_outer_waters_kJ_per_mol": 5.6}, {"hydrogen_bonds_given_to_the_outer_waters": 3, "hydrogen_bonds_taken_from_them": 4, "ωB97M-V_charge_on_them_e": 0.14, "ωB97M-V_chemical_potential_less_that_with_no_outer_waters_kJ_per_mol": -3.9}]}, {"species": "[WO(C₄H₄O₆)(OH)₂(H₂O)]", "spin": "singlet", "coordination_number": 6, "shape": "distorted octahedral", "opposite_each_other": ["H₂O and O", "OH and alcohol O of C₄H₄O₆", "OH and carboxyl O of C₄H₄O₆"], "bonds_to_the_centre": [{"donor": "alcohol O of C₄H₄O₆", "B3LYP-D4_lengths_Å": [1.935], "ωB97M-V_bond_orders": [0.77]}, {"donor": "carboxyl O of C₄H₄O₆", "B3LYP-D4_lengths_Å": [2.061], "ωB97M-V_bond_orders": [0.51]}, {"donor": "O", "B3LYP-D4_lengths_Å": [1.713], "ωB97M-V_bond_orders": [1.81]}, {"donor": "OH", "B3LYP-D4_lengths_Å": [1.889, 1.899], "ωB97M-V_bond_orders": [0.92, 0.9]}, {"donor": "H₂O", "B3LYP-D4_lengths_Å": [2.36], "ωB97M-V_bond_orders": [0.2]}], "ωB97M-V_charges_e": {"W": 2.13, "C₄H₄O₆": -0.95, "OH, on average": -0.33, "H₂O": 0.08, "O": -0.6}, "the_ligands'_movable_protons_are_on": {"alcohol O": 1, "carboxyl O": 1}, "most_positive_proton": {"on": "O", "ωB97M-V_charge_e": 0.437, "B3LYP-D4_bond_length_Å": 0.977}, "ωB97M-V_levels_eV": {"highest filled": -10.45, "lowest empty": -0.091}, "ωB97M-V_dipole_D": 14.78, "ωB97M-V_SMD_solvation_energy_kJ_per_mol": -171.5, "CCSD_T1_diagnostic": 0.0192, "B3LYP-D4_zero_point_energy_kJ_per_mol": 391.2, "symmetry_number": 1, "searched": {"relaxations by the learned potential": 792, "constitutions ranked by DFT": 88, "forms that DFT began to relax": 17}, "other_forms": [{"form": "[WO(C₄H₄O₆)(OH)₂]", "spin": "singlet", "shape": "octahedral", "donors": {"carboxyl O of C₄H₄O₆": 2, "alcohol O of C₄H₄O₆": 1, "OH": 2, "O": 1}, "the_ligands'_movable_protons_are_on": {"alcohol O": 1, "carboxyl O": 1}, "free_energy_above_it_with_no_outer_waters_kJ_per_mol": {"ωB97M-V": 2.4, "PBE0-D3(BJ)": 1.5, "r²SCAN-D4": 3.0, "LC-ωPBE-D3(BJ)": -0.3}}, {"form": "[WO(C₄H₄O₆)(OH)₂]", "spin": "singlet", "shape": "octahedral", "donors": {"carboxyl O of C₄H₄O₆": 1, "alcohol O of C₄H₄O₆": 1, "alcohol OH of C₄H₄O₆": 1, "OH": 2, "O": 1}, "the_ligands'_movable_protons_are_on": {"alcohol O, bound to the centre": 1, "carboxyl O": 1}, "free_energy_above_it_with_no_outer_waters_kJ_per_mol": {"ωB97M-V": 7.6, "PBE0-D3(BJ)": 7.9, "r²SCAN-D4": 9.4, "LC-ωPBE-D3(BJ)": 5.2}}], "B3LYP-D4_harmonic_wavenumbers_cm⁻¹": "37 45 60 112 114 139 168 191 193 215 234 245 260 269 276 288 306 318 340 354 362 395 415 481 540 566 578 589 598 622 659 666 675 738 786 850 858 906 915 959 978 1000 1099 1155 1174 1215 1257 1293 1325 1336 1385 1388 1634 1733 1760 3076 3081 3383 3687 3764 3772 3784 3804", "B3LYP-D4_atoms_Å": "W 0.000 0.000 0.000; O 2.021 0.398 -0.065; C 2.868 -0.501 -0.501; O 4.069 -0.322 -0.613; C 2.169 -1.820 -0.864; O 0.794 -1.632 -0.671; C 2.713 -2.977 -0.013; O 2.617 -2.623 1.350; C 1.962 -4.259 -0.377; O 1.255 -4.768 0.622; O 2.026 -4.750 -1.487; H 2.377 -2.042 -1.924; H 3.763 -3.138 -0.306; O -0.076 1.542 1.107; O -1.617 -0.873 0.436; O 0.707 -0.875 2.075; O -0.509 0.755 -1.451; H 3.095 -3.257 1.906; H 0.031 -1.168 2.706; H 0.413 1.558 1.946; H 0.809 -5.587 0.331; H -1.692 -1.535 1.145; H 1.350 -1.620 1.967", "its_clusters_with_outer_waters": [{"hydrogen_bonds_given_to_the_outer_waters": 4, "hydrogen_bonds_taken_from_them": 6, "ωB97M-V_charge_on_them_e": 0.26, "B3LYP-D4_bonds_to_the_centre_Å": {"alcohol O of C₄H₄O₆": [1.955], "carboxyl O of C₄H₄O₆": [2.093], "O": [1.724], "OH": [1.852, 1.879], "H₂O": [2.366]}, "ωB97M-V_chemical_potential_less_that_with_no_outer_waters_kJ_per_mol": -11.3}], "the_first_cluster's_B3LYP-D4_atoms_Å": "W 0.000 0.000 0.000; O 2.014 0.475 -0.317; C 2.818 -0.411 -0.847; O 3.972 -0.183 -1.181; C 2.161 -1.785 -1.002; O 0.817 -1.654 -0.647; C 2.885 -2.821 -0.121; O 2.901 -2.360 1.204; C 2.194 -4.174 -0.313; O 1.446 -4.577 0.687; O 2.330 -4.805 -1.354; H 2.255 -2.097 -2.055; H 3.907 -2.936 -0.517; O -0.109 1.576 0.967; O -1.447 -0.980 0.691; O 1.011 -0.701 2.021; O -0.662 0.584 -1.480; H 3.490 -2.914 1.786; H 0.385 -1.098 2.647; H 0.376 1.943 1.800; H 0.973 -5.487 0.500; H -1.295 -1.909 1.082; H 1.703 -1.390 1.840; O -0.974 -3.321 1.711; H -0.093 -3.568 1.371; H -0.846 -3.118 2.674; O 0.158 -6.734 0.349; H 0.523 -7.458 0.880; H -0.717 -6.505 0.766; O -2.065 -0.190 3.397; H -1.950 -0.307 2.431; H -2.995 0.048 3.530; O 1.801 -4.774 3.567; H 1.231 -4.129 4.014; H 1.603 -4.657 2.619; O 1.071 2.532 3.011; H 0.760 1.966 3.762; H 1.996 2.255 2.813; O -0.062 0.965 4.935; H 0.489 0.217 5.209; H -0.781 0.565 4.394; O 4.310 -3.858 2.900; H 4.771 -3.334 3.572; H 3.499 -4.205 3.342; O -2.149 -5.806 1.403; H -2.375 -6.168 2.274; H -1.817 -4.893 1.580; O 5.198 2.231 -0.326; H 4.812 1.430 -0.736; H 4.738 2.259 0.536; O 4.103 -3.833 -3.336; H 4.240 -2.904 -3.100; H 3.478 -4.161 -2.655; O 3.440 1.684 1.901; H 3.872 0.947 2.360; H 2.921 1.258 1.189; O -0.910 -2.540 4.301; H -1.381 -1.695 4.110; H -0.084 -2.276 4.733"}], "run_times": ["a search by a learned potential (OrbMol-v2, with a cheap continuum), with single points by B3LYP-D4 in C-PCM water in PySCF, 2 runs (3 to 13 atoms): 18 to 95 s each on 8 vCPUs (AMD EPYC, Intel Xeon).", "relaxation of the likeliest forms by B3LYP-D4 in C-PCM water, in PySCF, 4 runs (13 to 23 atoms): 142 to 1,109 s each on 8 vCPUs (AMD EPYC).", "a search by a learned potential (OrbMol-v2, with a cheap continuum), with single points and forces by B3LYP-D4 in C-PCM water in PySCF (16 atoms): 152 s on 8 vCPUs (AMD EPYC).", "relaxation of the likeliest forms by B3LYP-D4 in C-PCM water, in PySCF (3 atoms): 17 s on 4 vCPUs (AMD EPYC).", "vibrations by B3LYP-D4 in C-PCM water, in PySCF, 3 runs (3 to 10 atoms): 5 to 236 s each on 4 vCPUs (AMD EPYC).", "def2-TZVPD single points in PySCF, in four functionals in SMD water, and in ωB97M-V also in C-PCM and a vacuum, 11 runs (3 to 20 atoms): 11 to 1,273 s each on 4 vCPUs (AMD EPYC, Intel Xeon).", "vibrations by B3LYP-D4 in C-PCM water, in PySCF, 5 runs (13 to 23 atoms): 182 to 1,011 s each on 16 vCPUs (AMD EPYC, Intel Xeon).", "a search for forms with more bound waters by a learned potential (OrbMol-v2, with a cheap continuum), with single points by B3LYP-D4 in C-PCM water in PySCF, 2 runs (16 to 26 atoms): 46 to 104 s each on 8 vCPUs (AMD EPYC).", "a search of outer waters by a learned potential (OrbMol-v2, with a cheap continuum), 7 runs (49 to 59 atoms): 627 to 1,565 s each on 32 vCPUs (AMD EPYC, Intel Xeon).", "relaxation with outer waters by B3LYP-D4 in C-PCM water, in PySCF, 9 runs (49 to 52 atoms): 500 to 1,161 s each on 16 vCPUs (AMD EPYC, Intel Xeon).", "a search of outer waters by a learned potential (OrbMol-v2, with a cheap continuum), with a closed-shell stand-in for the centre, 4 runs (49 to 59 atoms): 1,428 to 1,576 s each on 32 vCPUs (AMD EPYC).", "vibrations with outer waters by B3LYP-D4 in C-PCM water, in PySCF, 15 runs (49 to 59 atoms): 1,237 to 4,117 s each on 32 vCPUs (AMD EPYC, Intel Xeon).", "def2-TZVPD single points in PySCF, in three functionals in SMD water, 6 runs (49 to 52 atoms): 853 to 1,209 s each on 16 vCPUs (AMD EPYC, Intel Xeon).", "a search by a learned potential (OrbMol-v2, with a cheap continuum), with single points by B3LYP-D4 in C-PCM water in PySCF, 2 runs (16 to 29 atoms): 230 to 771 s each on 16 vCPUs (AMD EPYC).", "relaxation of the likeliest forms by B3LYP-D4 in C-PCM water, in PySCF (26 atoms): 653 s on 16 vCPUs (AMD EPYC).", "a search by a learned potential (OrbMol-v2, with a cheap continuum), with single points and forces by B3LYP-D4 in C-PCM water in PySCF, 2 runs (29 atoms): 803 to 867 s each on 16 vCPUs (AMD EPYC).", "def2-TZVPD single points in PySCF, in four functionals in SMD water, and in ωB97M-V also in C-PCM and a vacuum, 7 runs (23 atoms): 634 to 1,056 s each on 8 vCPUs (AMD EPYC, Intel Xeon).", "relaxation with outer waters by B3LYP-D4 in C-PCM water, in PySCF, 2 runs (59 atoms): 1,470 to 1,649 s each on 32 vCPUs (AMD EPYC).", "def2-TZVPD single points in PySCF, in three functionals in SMD water (59 atoms): 1,061 s on 32 vCPUs (AMD EPYC)."]}